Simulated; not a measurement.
{"material": "amorphous SiO₂/largely crystalline HfO₂ with an oxide layer of 50% C and 50% Ca", "family": "dipole layers between amorphous silica and largely crystalline hafnia", "design": {"dopant": "C", "codopant": "Ca", "share": 50}, "added_cations_1e14_per_cm2": {"C": 3.63, "Ca": 3.63}, "method": "Learned potentials made this structure. NEP89 quenched the two films, and PET-MAD relaxed them, and then, with every mass set to 25 u, melted the middle of the stack at 5000 K, held it at 3200 K for 4.5 ps, cooled it to 1400 K in 9 ps and then to 100 K, and relaxed it. r²SCAN at 500 eV (PAW, Γ point, dipole correction) then relaxed it for up to 12 steps, towards 0.12 eV/Å. Atoms tagged 0 stayed where the potentials put them, and those tagged 2 moved as one body. The undoped stacks' and crystalline oxides' values were calculated beforehand in the DFT code, with the same PAW files. A threshold shift is the vacuum step of a blank, which is the same stack with a layer of HfO₂, less this stack's. In trials with C alone, no chain of bonds joined the silica to the hafnia in 12 of 16 cells. The shift of such a cell is that of two separate faces with the oxide between them, and not of a bonded gate stack. About half of the carbon was free CO₂.", "check_against_measurements": "This method missed its check: for six elements, differences between mean shifts were 0.32 V off, where 0.25 was allowed and predicting no change gives 0.44. That supports a large change's direction, and not its size. The other quantities are unchecked. No measured shift was compared for C. No measured shift was compared for Ca.", "limits": "There is no silicon channel, gate metal or fixed charge, and the layer was put at the interface by hand. The potentials have no explicit long-range electrostatics. PET-MAD's energies favour large dipoles more than r²SCAN's do, so it probably exaggerates differences between layers. The slab's free faces can set its gap. The melt's height is fixed by an assumed volume for each oxide, which the added thickness mostly repeats.", "note": "This is one small glass. Its step scatters from glass to glass by 0.6 to 1.2 V, depending on the layer, so only the mean of many is a prediction. A state's shares are as the DFT code divides it among the atoms, and another division would give other shares.", "zero_of_the_shifts": "The blank only adds HfO₂ to HfO₂, which should shift nothing, yet its vacuum step lies 0.26 ± 0.05 V from that of the stack with no layer, for an unknown cause. So the zero of these shifts is unsure by about that much, and those from the blank were mostly more negative than the measured ones.", "threshold_shift_of_all_cells_V": {"mean": -0.777, "standard_error": 0.092, "cells": 124, "mean_from_the_stack_with_no_layer": -0.517}, "r2SCAN": {"vacuum_step_hafnia_less_silica_eV": -1.408, "slab_gap_eV": 3.808, "highest_filled_state_shares": {"Si": 0.0, "O": 0.95, "Hf": 0.01, "C": 0.02, "Ca": 0.02}, "lowest_empty_state_shares": {"Si": 0.0, "O": 0.39, "Hf": 0.61, "C": 0.0, "Ca": 0.0}, "threshold_shift_V": -0.071, "largest_force_left_eV_per_angstrom": 0.322, "dopants": {"C": {"effective_coordination_number": 2.92, "oxygen_bond_angstrom": 1.281, "share_of_its_oxygens_on_Si": 0.0, "share_of_its_oxygens_on_Hf": 0.42}, "Ca": {"effective_coordination_number": 5.07, "oxygen_bond_angstrom": 2.354, "share_of_its_oxygens_on_Si": 0.37, "share_of_its_oxygens_on_Hf": 0.26}}, "Si_O_Si_bridges": 47, "oxygens_on_one_Si": 2, "O_O_bonds": 0}, "structure_from_the_learned_potentials": {"cell_angstrom": [10.5, 10.5, 30.0], "elements": "Si O Si O O O O O O Si O O Si O O O Si O O O Si O O O Si O O O O O Si O Si Si Si Si Si Si O O O O O Si Si O O O Si O O Si O Si Si O O Si O Si O O O O Si O O O O O Si O O Hf O O O O O O O O Hf Hf O Hf O O Hf O O O O O O O O O Hf Hf Hf Hf Hf Hf Hf O Hf O O O O O Hf Hf Hf Hf O O O Hf O O O Hf O O O Hf O O O O O Hf Hf O O O O Hf O Hf O O C O C O O O O Ca O O O C Ca O O O O Ca Ca C", "tags": "00101001100001000111111100000101000011100011011011010110011001000110111021122122111211212121211222121211122111121121221122221122221212211212122111111111111111111111", "positions_angstrom": [[4.132, 8.754, 6.158], [2.688, 8.373, 5.456], [9.914, 9.553, 11.812], [7.721, 10.191, 6.519], [8.808, 8.521, 12.54], [3.812, 10.216, 6.766], [1.936, 1.716, 6.277], [3.798, 3.074, 10.326], [3.814, 9.247, 12.478], [5.612, 3.394, 6.87], [0.353, 2.418, 8.366], [10.269, 0.332, 6.872], [8.254, 7.881, 8.694], [9.229, 2.882, 10.54], [8.756, 3.938, 8.129], [3.432, 5.638, 8.576], [9.342, 2.672, 8.96], [1.943, 1.32, 11.079], [2.006, 7.341, 12.365], [6.298, 2.631, 10.815], [3.532, 7.76, 11.855], [5.567, 5.118, 10.544], [7.822, 2.242, 12.775], [1.339, 6.249, 10.091], [0.407, 1.832, 6.828], [3.043, 1.366, 8.546], [9.001, 9.326, 8.676], [4.945, 4.82, 6.447], [0.233, 7.231, 5.778], [0.181, 8.525, 10.806], [9.237, 6.753, 6.216], [3.451, 7.768, 10.217], [8.638, 3.799, 6.502], [2.546, 6.866, 9.201], [3.883, 5.871, 7.021], [1.753, 7.31, 6.304], [0.739, 7.067, 11.343], [6.25, 2.566, 12.435], [4.373, 0.451, 10.596], [9.83, 2.774, 6.001], [2.514, 5.866, 6.126], [5.71, 3.415, 8.474], [10.453, 2.084, 12.717], [1.337, 1.133, 12.592], [7.04, 8.724, 6.3], [5.807, 4.097, 12.924], [0.594, 10.13, 12.749], [8.46, 1.379, 8.482], [5.3, 3.604, 9.999], [9.093, 0.35, 11.295], [4.424, 7.41, 7.046], [8.452, 7.089, 11.735], [5.634, 8.903, 5.496], [5.777, 5.541, 12.106], [9.107, 1.91, 11.834], [9.16, 6.843, 7.839], [8.917, 5.226, 5.788], [3.259, 1.539, 10.142], [8.042, 7.359, 10.194], [3.354, 1.25, 6.978], [6.888, 8.104, 7.822], [9.893, 6.313, 11.875], [7.098, 3.296, 6.205], [4.581, 2.198, 6.466], [8.854, 0.055, 7.632], [2.143, 1.362, 13.903], [6.347, 9.627, 12.086], [1.863, 7.658, 7.923], [7.211, 6.304, 12.411], [4.587, 6.63, 12.421], [4.993, 10.409, 12.007], [8.114, 7.74, 5.554], [9.192, 1.559, 24.489], [6.708, 1.484, 18.953], [8.35, 5.058, 20.855], [6.383, 1.557, 24.54], [9.192, 5.061, 24.487], [8.003, 8.545, 20.847], [1.453, 3.308, 22.728], [3.948, 8.558, 24.49], [5.327, 8.595, 20.5], [0.051, 8.731, 20.496], [1.624, 8.415, 19.2], [10.487, 10.306, 24.116], [5.741, 3.384, 18.888], [4.298, 3.272, 20.433], [3.943, 1.564, 24.485], [8.264, 3.418, 18.816], [7.82, 1.558, 23.017], [5.282, 8.485, 14.981], [3.984, 6.807, 22.531], [6.56, 8.518, 16.816], [9.198, 8.56, 24.49], [5.489, 5.04, 20.822], [2.087, 6.094, 15.107], [3.94, 5.061, 24.491], [6.382, 5.057, 24.541], [3.978, 3.315, 22.531], [6.845, 5.056, 19.336], [5.237, 6.808, 24.116], [6.656, 8.566, 18.925], [2.571, 5.059, 23.015], [9.373, 3.134, 20.43], [9.346, 6.974, 20.407], [4.32, 6.811, 20.437], [6.703, 3.308, 22.727], [10.49, 6.808, 24.112], [8.132, 6.8, 18.862], [7.997, 10.25, 18.88], [5.474, 10.362, 18.75], [0.798, 1.994, 17.283], [9.229, 3.307, 22.533], [1.952, 5.111, 18.976], [1.635, 1.735, 18.979], [7.82, 5.058, 23.016], [4.126, 10.346, 20.35], [9.232, 10.307, 22.532], [1.133, 5.059, 24.538], [5.679, 6.65, 18.875], [9.257, 10.272, 20.4], [1.132, 1.557, 24.544], [6.389, 8.56, 24.542], [6.706, 10.307, 22.724], [5.232, 3.308, 24.114], [2.543, 10.347, 18.993], [8.016, 1.555, 20.812], [6.708, 6.81, 22.73], [5.24, 10.306, 24.115], [1.456, 10.309, 22.728], [3.982, 10.305, 22.533], [0.36, 4.66, 15.209], [9.232, 6.81, 22.53], [3.004, 3.29, 18.843], [2.575, 8.559, 23.016], [2.569, 1.559, 23.017], [2.847, 1.624, 20.89], [2.897, 5.055, 20.848], [1.459, 6.81, 22.722], [0.475, 3.772, 19.464], [10.483, 3.307, 24.116], [0.006, 1.348, 20.167], [7.824, 8.558, 23.018], [1.139, 8.557, 24.539], [2.838, 8.537, 20.888], [1.323, 5.307, 15.694], [8.721, 2.519, 15.89], [0.689, 9.187, 16.898], [1.502, 5.116, 17.034], [5.349, 1.526, 20.573], [3.001, 6.866, 18.92], [0.531, 9.669, 15.758], [2.857, 8.193, 15.137], [1.564, 8.223, 17.07], [6.996, 1.519, 16.897], [4.328, 8.398, 16.966], [7.952, 1.506, 16.022], [7.174, 9.364, 14.096], [0.511, 6.519, 19.416], [8.161, 0.49, 15.282], [5.255, 1.349, 12.89], [0.123, 9.552, 18.0], [9.949, 3.829, 17.168], [0.259, 1.393, 15.204], [5.369, 8.465, 16.274]]}, "structure_after_r2SCAN": {"cell_angstrom": [10.5, 10.5, 30.0], "elements": "Si O Si O O O O O O Si O O Si O O O Si O O O Si O O O Si O O O O O Si O Si Si Si Si Si Si O O O O O Si Si O O O Si O O Si O Si Si O O Si O Si O O O O Si O O O O O Si O O Hf O O O O O O O O Hf Hf O Hf O O Hf O O O O O O O O O Hf Hf Hf Hf Hf Hf Hf O Hf O O O O O Hf Hf Hf Hf O O O Hf O O O Hf O O O Hf O O O O O Hf Hf O O O O Hf O Hf O O C O C O O O O Ca O O O C Ca O O O O Ca Ca C", "tags": "00101001100001000111111100000101000011100011011011010110011001000110111021122122111211212121211222121211122111121121221122221122221212211212122111111111111111111111", "positions_angstrom": [[4.132, 8.754, 6.158], [2.688, 8.373, 5.456], [9.978, 9.507, 11.801], [7.721, 10.191, 6.519], [8.843, 8.555, 12.545], [3.812, 10.216, 6.766], [1.936, 1.716, 6.277], [3.823, 3.046, 10.35], [3.841, 9.235, 12.468], [5.612, 3.394, 6.87], [0.353, 2.418, 8.366], [10.269, 0.332, 6.872], [8.254, 7.881, 8.694], [9.286, 2.891, 10.546], [8.756, 3.938, 8.129], [3.432, 5.638, 8.576], [9.342, 2.672, 8.96], [1.987, 1.3, 11.115], [1.987, 7.253, 12.318], [6.336, 2.63, 10.781], [3.507, 7.716, 11.897], [5.572, 5.109, 10.542], [7.856, 2.153, 12.71], [1.314, 6.216, 10.038], [0.407, 1.832, 6.828], [3.043, 1.366, 8.546], [9.001, 9.326, 8.676], [4.945, 4.82, 6.447], [0.233, 7.231, 5.778], [0.214, 8.499, 10.773], [9.237, 6.753, 6.216], [3.446, 7.739, 10.246], [8.638, 3.799, 6.502], [2.546, 6.866, 9.201], [3.883, 5.871, 7.021], [1.753, 7.31, 6.304], [0.727, 7.019, 11.306], [6.283, 2.556, 12.39], [4.402, 0.428, 10.584], [9.83, 2.774, 6.001], [2.514, 5.866, 6.126], [5.71, 3.415, 8.474], [10.52, 2.085, 12.741], [1.368, 1.065, 12.61], [7.04, 8.724, 6.3], [5.852, 4.074, 12.904], [0.664, 10.076, 12.742], [8.46, 1.379, 8.482], [5.309, 3.603, 9.994], [9.215, 0.345, 11.284], [4.424, 7.41, 7.046], [8.435, 7.133, 11.752], [5.634, 8.903, 5.496], [5.792, 5.537, 12.1], [9.187, 1.892, 11.807], [9.16, 6.843, 7.839], [8.917, 5.226, 5.788], [3.286, 1.515, 10.141], [8.026, 7.392, 10.203], [3.354, 1.25, 6.978], [6.888, 8.104, 7.822], [9.859, 6.307, 11.834], [7.098, 3.296, 6.205], [4.581, 2.198, 6.466], [8.854, 0.055, 7.632], [2.22, 1.279, 13.918], [6.431, 9.647, 12.062], [1.863, 7.658, 7.923], [7.215, 6.294, 12.399], [4.584, 6.588, 12.432], [5.047, 10.358, 11.972], [8.114, 7.74, 5.554], [9.467, 2.897, 24.38], [6.938, 2.804, 18.873], [8.602, 6.389, 20.739], [6.658, 2.895, 24.43], [9.468, 6.4, 24.377], [8.261, 9.89, 20.739], [1.728, 4.646, 22.618], [4.223, 9.896, 24.381], [5.579, 9.922, 20.391], [0.324, 10.02, 20.527], [1.85, 9.731, 19.168], [10.762, 11.644, 24.006], [5.991, 4.722, 18.801], [4.547, 4.616, 20.322], [4.218, 2.902, 24.376], [8.529, 4.77, 18.687], [8.095, 2.897, 22.907], [5.362, 9.621, 14.905], [4.259, 8.145, 22.421], [6.619, 9.8, 16.738], [9.474, 9.898, 24.38], [5.756, 6.38, 20.723], [2.228, 7.562, 15.075], [4.215, 6.4, 24.381], [6.657, 6.395, 24.431], [4.253, 4.653, 22.421], [7.088, 6.398, 19.227], [5.512, 8.146, 24.007], [6.884, 9.9, 18.818], [2.847, 6.397, 22.905], [9.619, 4.458, 20.302], [9.582, 8.307, 20.31], [4.559, 8.136, 20.323], [6.978, 4.647, 22.617], [10.765, 8.146, 24.002], [8.359, 8.165, 18.761], [8.196, 11.588, 18.781], [5.677, 11.704, 18.659], [1.124, 3.213, 17.104], [9.504, 4.645, 22.423], [2.174, 6.435, 18.843], [1.892, 3.076, 18.866], [8.095, 6.397, 22.906], [4.363, 11.681, 20.242], [9.507, 11.645, 22.423], [1.408, 6.397, 24.428], [5.896, 7.971, 18.766], [9.538, 11.575, 20.247], [1.408, 2.895, 24.434], [6.664, 9.898, 24.432], [6.981, 11.645, 22.614], [5.507, 4.647, 24.004], [2.738, 11.663, 18.93], [8.288, 2.884, 20.692], [6.983, 8.148, 22.62], [5.515, 11.645, 24.005], [1.731, 11.647, 22.618], [4.258, 11.643, 22.424], [0.403, 6.24, 15.123], [9.508, 8.148, 22.42], [3.259, 4.632, 18.72], [2.85, 9.898, 22.907], [2.844, 2.897, 22.907], [3.098, 2.976, 20.768], [3.148, 6.385, 20.724], [1.734, 8.148, 22.612], [0.728, 5.045, 19.294], [10.758, 4.645, 24.007], [0.251, 2.674, 20.027], [8.1, 9.897, 22.908], [1.414, 9.895, 24.43], [3.114, 9.859, 20.79], [1.439, 6.774, 15.617], [9.011, 3.499, 15.765], [0.608, 10.409, 16.964], [1.696, 6.403, 16.908], [5.596, 2.865, 20.49], [3.219, 8.192, 18.81], [0.16, 10.78, 15.868], [2.928, 9.708, 14.998], [1.628, 9.595, 17.026], [7.16, 2.872, 16.836], [4.383, 9.927, 16.869], [8.074, 2.615, 15.953], [7.328, 10.237, 14.04], [0.737, 7.824, 19.334], [8.077, 1.551, 15.288], [5.318, 1.321, 12.871], [0.19, 10.79, 18.142], [10.182, 5.007, 16.976], [0.444, 2.354, 15.15], [5.422, 9.787, 16.195]]}, "run_times": ["melt and quench of 2 cells with the learned potential PET-MAD, 64 runs (164 atoms): 2,156 to 4,932 s each on 4 vCPUs (AMD EPYC, Intel Xeon).", "r²SCAN relaxation, 125 runs (164 atoms): 141 to 1,114 s each on 16 vCPUs (AMD EPYC, Intel Xeon).", "HSE06 single point, 4 runs (164 atoms): 451 to 696 s each on 16 vCPUs (AMD EPYC)."]}